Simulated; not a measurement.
{"series": "Ti on Ge's site in different crystals", "what_changes": "the host, in order of its band gap", "about": "These values are gathered from the members' own records, and the series may have further members that aren't given here. A pair of members is compared in the methods that have both. The methods disagree on it if two put it in opposite orders, each by more than any stated margin, and it's otherwise too close to tell if one is within that margin. Signs are counted likewise. A percentage is null where the mean size is within the margin. Agreement between methods doesn't show that they're right.", "quantities": [{"quantity": "the donor level, at which it stops being positive, in eV below the conduction-band bottom", "methods_and_checks": ["Each member is one guest atom in a supercell at one k-point, corrected for the cell's size, and usually by a larger cell in r²SCAN, which in narrow gaps has four. With VASP its structures were searched for in PBEsol and relaxed in r²SCAN, with rVV10 where that is named. The hybrids HSE06 and DD-RSH-CAM, in our DFT code, start mainly from those and from each other's, and r²SCAN's levels are set against HSE06's band edges, so the three aren't independent. Spin–orbit coupling is left out. Where an element has several sites, members may be on different ones. A value that isn't settled is left out, and the members' own records have further doubts. On 104 measured levels r²SCAN was 14% of the gap off on average, which passed our mark. It missed on 3d metals on a site and in Ge. On 105 measured levels HSE06 was 13% of the gap off on average, which passed our mark. It missed on 3d metals on a site, on interstitials and in Ge. On 98 measured levels DD-RSH-CAM was 16% of the gap off on average, which passed our mark. It missed on 3d metals on a site, on interstitials, in Ge, on single acceptors, on interstitial hydrogen and on 3d metals. The tests of the method as it's run here weren't blind: the calculation, and our rules for which values count, were refined after results on those cases had been seen, though nothing was fitted to them. In earlier blind tests against measurement, all three passed our mark on hydrogen and missed it on single donors, and r²SCAN passed it on 3d metals and missed it on single acceptors. A level in the gap is never negative, so the tally of signs says nothing here."], "members": [{"member": "Ge (Fd-3m)", "note": "None is counted, though there may be one, in each method."}, {"member": "GeTe (R3m)", "r²SCAN+rVV10": 0.38, "HSE06": 0.52, "DD-RSH-CAM": 0.48}, {"member": "GeSi3 (P-4m2)", "note": "None was found in each method."}, {"member": "GeSe (Pnma)", "r²SCAN+rVV10": 0.73, "HSE06": 0.77, "DD-RSH-CAM": 0.79}, {"member": "Ge4Se3S (P-1)", "r²SCAN+rVV10": 0.79, "HSE06": 0.85, "DD-RSH-CAM": 0.87}, {"member": "Ge4SeS3 (P-1)", "note": "It isn't settled in DD-RSH-CAM.", "r²SCAN+rVV10": 0.95, "HSE06": 0.99}, {"member": "GeSe2 (I-42d)", "note": "None is counted, though there may be one, in each method."}, {"member": "GeO2 (P4_2/mnm)", "note": "None was found in HSE06. None is counted, though there may be one, in r²SCAN. It has no larger supercell.", "DD-RSH-CAM": 4.25}], "agreement": {"margin": 0.05, "all methods": {"on_each_member's_sign": {"agree": 4, "disagree": 0}, "on_each_pair's_order": {"agree": 6, "disagree": 0}}, "HSE06 against r²SCAN+rVV10": {"on_each_member's_sign": {"agree": 4, "disagree": 0}, "on_each_pair's_order": {"agree": 6, "disagree": 0}, "mean_difference": 0.07, "mean_absolute_difference_as_percent_of_the_mean_size": 9.8, "mean_absolute_difference_in_changes_between_members_as_percent_of_their_mean_size": 18.1}, "DD-RSH-CAM against r²SCAN+rVV10": {"on_each_member's_sign": {"agree": 3, "disagree": 0}, "on_each_pair's_order": {"agree": 3, "disagree": 0}, "mean_difference": 0.08, "mean_absolute_difference_as_percent_of_the_mean_size": 12.6, "mean_absolute_difference_in_changes_between_members_as_percent_of_their_mean_size": 9.8}}}, {"quantity": "the acceptor level, at which it turns negative, in eV above the valence-band top", "methods_and_checks": ["Each member is one guest atom in a supercell at one k-point, corrected for the cell's size, and usually by a larger cell in r²SCAN, which in narrow gaps has four. With VASP its structures were searched for in PBEsol and relaxed in r²SCAN, with rVV10 where that is named. The hybrids HSE06 and DD-RSH-CAM, in our DFT code, start mainly from those and from each other's, and r²SCAN's levels are set against HSE06's band edges, so the three aren't independent. Spin–orbit coupling is left out. Where an element has several sites, members may be on different ones. A value that isn't settled is left out, and the members' own records have further doubts. On 104 measured levels r²SCAN was 14% of the gap off on average, which passed our mark. It missed on 3d metals on a site and in Ge. On 105 measured levels HSE06 was 13% of the gap off on average, which passed our mark. It missed on 3d metals on a site, on interstitials and in Ge. On 98 measured levels DD-RSH-CAM was 16% of the gap off on average, which passed our mark. It missed on 3d metals on a site, on interstitials, in Ge, on single acceptors, on interstitial hydrogen and on 3d metals. The tests of the method as it's run here weren't blind: the calculation, and our rules for which values count, were refined after results on those cases had been seen, though nothing was fitted to them. In earlier blind tests against measurement, all three passed our mark on hydrogen and missed it on single donors, and r²SCAN passed it on 3d metals and missed it on single acceptors. A level in the gap is never negative, so the tally of signs says nothing here."], "members": [{"member": "Ge (Fd-3m)", "r²SCAN": 0.55, "HSE06": 0.4, "DD-RSH-CAM": 0.27}, {"member": "GeTe (R3m)", "note": "None was found in each method."}, {"member": "GeSi3 (P-4m2)", "note": "None was found in r²SCAN.", "HSE06": 0.78, "DD-RSH-CAM": 0.67}, {"member": "GeSe (Pnma)", "note": "It is (0/−2) in HSE06. None is counted, though there may be one, in DD-RSH-CAM.", "r²SCAN+rVV10": 1.17, "HSE06": 1.35}, {"member": "Ge4Se3S (P-1)", "note": "It is (0/−2) in HSE06. None was found in DD-RSH-CAM.", "r²SCAN+rVV10": 1.2, "HSE06": 1.4}, {"member": "Ge4SeS3 (P-1)", "note": "It is (0/−2) in r²SCAN+rVV10 and HSE06. It isn't settled in DD-RSH-CAM.", "r²SCAN+rVV10": 1.32, "HSE06": 1.48}, {"member": "GeSe2 (I-42d)", "r²SCAN+rVV10": 1.67, "HSE06": 1.51, "DD-RSH-CAM": 1.47}, {"member": "GeO2 (P4_2/mnm)", "note": "None is counted, though there may be one, in r²SCAN. It has no larger supercell.", "HSE06": 3.58, "DD-RSH-CAM": 4.27}, {"member": "GeO2 (P3_121)", "note": "None is counted, though there may be one, in r²SCAN. It isn't settled in HSE06 and DD-RSH-CAM."}], "agreement": {"margin": 0.05, "all methods": {"on_each_member's_sign": {"agree": 7, "disagree": 0}, "on_each_pair's_order": {"agree": 10, "disagree": 0, "too_close_to_tell": 2}}, "DD-RSH-CAM against HSE06": {"on_each_member's_sign": {"agree": 4, "disagree": 0}, "on_each_pair's_order": {"agree": 6, "disagree": 0}, "mean_difference": 0.102, "mean_absolute_difference_as_percent_of_the_mean_size": 15.5, "mean_absolute_difference_in_changes_between_members_as_percent_of_their_mean_size": 24.6}, "r²SCAN+rVV10 against HSE06": {"on_each_member's_sign": {"agree": 4, "disagree": 0}, "on_each_pair's_order": {"agree": 4, "disagree": 0, "too_close_to_tell": 2}, "mean_difference": -0.095, "mean_absolute_difference_as_percent_of_the_mean_size": 12.2, "mean_absolute_difference_in_changes_between_members_as_percent_of_their_mean_size": 196.4}}}, {"quantity": "formation energy from the elements at 0 K, with the Fermi level in mid-gap, in eV", "methods_and_checks": ["The guest comes from its element at 0 K, and any atom that it replaces returns to its own, so no compound limits their chemical potentials. The Fermi level is in the middle of HSE06's gap, and each method has its own lowest charge there. The elements have r²SCAN's structures and magnetic orders in each method, but for weak moments and moves worth under 0.05 eV, and any change that r²SCAN found in a larger supercell is added in each. Unless it's noted otherwise, the r²SCAN and rev-vdW-DF2 values are VASP's, shifted by our DFT code's difference from it on single points in r²SCAN. The HSE06 value comes from the same code and supercells as its levels, with no dispersion forces. The rev-vdW-DF2 value comes from single points in VASP on r²SCAN's structures and spins, at each charge within 0.5 eV of the lowest in r²SCAN. HSE06's and rev-vdW-DF2's formation energies haven't been checked against measurements."], "members": [{"member": "Ge (Fd-3m)", "note": "HSE06's value rests on elemental Ti, and a hybrid is poorly suited to a metal with partly filled d bands.", "r²SCAN": 1.4, "HSE06": 1.53, "rev-vdW-DF2": 1.55}, {"member": "GeTe (R3m)", "note": "The charge in mid-gap is 0 in r²SCAN+rVV10, 0 in HSE06, +2 in rev-vdW-DF2. HSE06's value rests on elemental Ti, and a hybrid is poorly suited to a metal with partly filled d bands.", "r²SCAN+rVV10": -0.88, "HSE06": -1.26, "rev-vdW-DF2": -0.23}, {"member": "GeSi3 (P-4m2)", "note": "HSE06's value rests on elemental Ti, and a hybrid is poorly suited to a metal with partly filled d bands.", "r²SCAN": 2.04, "HSE06": 2.05, "rev-vdW-DF2": 2.14}, {"member": "GeSe (Pnma)", "note": "The charge in mid-gap is 0 in r²SCAN+rVV10, 0 in HSE06, +1 in rev-vdW-DF2. HSE06's value rests on elemental Ti, and a hybrid is poorly suited to a metal with partly filled d bands.", "r²SCAN+rVV10": -0.95, "HSE06": -1.3, "rev-vdW-DF2": -0.4}, {"member": "Ge4Se3S (P-1)", "note": "The charge in mid-gap is 0 in r²SCAN+rVV10, 0 in HSE06, +1 in rev-vdW-DF2. HSE06's value rests on elemental Ti, and a hybrid is poorly suited to a metal with partly filled d bands.", "r²SCAN+rVV10": -1.25, "HSE06": -1.59, "rev-vdW-DF2": -0.57}, {"member": "Ge4SeS3 (P-1)", "note": "HSE06's value rests on elemental Ti, and a hybrid is poorly suited to a metal with partly filled d bands.", "r²SCAN+rVV10": -1.43, "HSE06": -1.78, "rev-vdW-DF2": -0.7}, {"member": "GeSe2 (I-42d)", "note": "HSE06's value rests on elemental Ti, and a hybrid is poorly suited to a metal with partly filled d bands.", "r²SCAN+rVV10": -1.99, "HSE06": -1.89, "rev-vdW-DF2": -1.76}, {"member": "GeO2 (P4_2/mnm)", "note": "HSE06's value rests on elemental Ti, and a hybrid is poorly suited to a metal with partly filled d bands. It has no larger supercell.", "r²SCAN": -4.16, "HSE06": -4.17, "rev-vdW-DF2": -3.95}, {"member": "GeO2 (P3_121)", "note": "HSE06's value rests on elemental Ti, and a hybrid is poorly suited to a metal with partly filled d bands.", "r²SCAN": -4.27, "HSE06": -4.2, "rev-vdW-DF2": -4.23}], "agreement": {"margin": 0.1, "all methods": {"on_each_member's_sign": {"agree": 9, "disagree": 0}, "on_each_pair's_order": {"agree": 34, "disagree": 0, "too_close_to_tell": 2}}, "rev-vdW-DF2 against HSE06": {"on_each_member's_sign": {"agree": 9, "disagree": 0}, "on_each_pair's_order": {"agree": 34, "disagree": 0, "too_close_to_tell": 2}, "mean_difference": 0.496, "mean_absolute_difference_as_percent_of_the_mean_size": 22.9, "mean_absolute_difference_in_changes_between_members_as_percent_of_their_mean_size": 23.0}, "r²SCAN+rVV10 against HSE06": {"on_each_member's_sign": {"agree": 5, "disagree": 0}, "on_each_pair's_order": {"agree": 9, "disagree": 0, "too_close_to_tell": 1}, "mean_difference": 0.264, "mean_absolute_difference_as_percent_of_the_mean_size": 19.4, "mean_absolute_difference_in_changes_between_members_as_percent_of_their_mean_size": 55.7}, "r²SCAN against HSE06": {"on_each_member's_sign": {"agree": 4, "disagree": 0}, "on_each_pair's_order": {"agree": 5, "disagree": 0, "too_close_to_tell": 1}, "mean_difference": -0.05, "mean_absolute_difference_as_percent_of_the_mean_size": 1.8, "mean_absolute_difference_in_changes_between_members_as_percent_of_their_mean_size": 2.0}}}]}